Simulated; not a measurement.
{"formula": "Ba3Cr2O8", "space_group": "Cc", "property": "band gap and magnetic moments under pressure", "method": {"name": "r²SCAN+U (U = 1 eV on Cr), from cells of slightly less and more volume with the shape and atoms relaxed, at 0 K", "program": "dft", "known_error": "In our tests of r²SCAN on nine mostly stiff crystals without moments, the gap's dE/d ln V was on average 1.0 eV from the measured one and its dE/dP 7 meV per GPa, though a soft crystal's error per GPa can be many times that, and those tests say nothing of a magnet's slopes."}, "notes": ["The remaining notes are on the crystal's structure and ground state.", "r²SCAN+U can choose the wrong magnetic order, or give one to a crystal that really has none."], "caution": "Some of these results are doubtful; see the notes after them.", "structure": {"cell": {"a": 9.961, "b": 5.748, "c": 14.628, "beta": 103.05}, "sites": [["Ba", "4a", 0, 0.238, 0], ["Ba", "4a", 0.0916, 0.2512, 0.3088], ["Ba", "4a", 0.3861, 0.2512, 0.1911], ["Cr", "4a", 0.1922, 0.2483, 0.6102], ["Cr", "4a", 0.2854, 0.2507, 0.8897], ["O", "4a", 0.1112, 0.2495, 0.8461], ["O", "4a", 0.1285, 0.4928, 0.651], ["O", "4a", 0.1287, 0.0078, 0.6546], ["O", "4a", 0.138, 0.2288, 0.4929], ["O", "4a", 0.3084, 0.2674, 0.0071], ["O", "4a", 0.3548, 0.4875, 0.8473], ["O", "4a", 0.3555, 0.0099, 0.8516], ["O", "4a", 0.3666, 0.2523, 0.6494]], "relaxed_in": "r²SCAN+U (U = 1 eV on Cr)", "starting_structure": "a calculated one from the Materials Project"}, "values": {"gap_slope_with_pressure_meV_per_GPa": -3.7, "gap_slope_with_log_volume_eV": 0.29, "least_direct_gap_slope_with_log_volume_eV": 0.22, "log_moment_slope_with_log_volume": 0.14, "hydrostatic_bulk_modulus_GPa": 77.8}, "ground_state": {"method": "r²SCAN+U", "program": "dft", "energy_above_hull_meV_per_atom": 0, "band_gap_eV": 0.56, "magnetic_order": "ferromagnetic"}, "notes_on_the_results": {"notes": ["With 2% less and more volume (steps of 0.02 in ln V), and the shape and atoms relaxed, in the same magnetic order, the pressure changes by +1.64 and −1.48 GPa, which is a bulk modulus of 77.8 GPa. Each 1% of volume changes a by 0.38%, b by 0.40% and c by 0.23%, and the angles too.", "The r²SCAN+U gap changes by −6 meV when squeezed and by +6 meV when stretched, so dE/d ln V is 0.29 eV and dE/dP is −3.7 meV per GPa.", "The least direct gap changes by −5 meV when squeezed and by +4 meV when stretched, so its dE/d ln V is 0.22 eV and its dE/dP is −2.8 meV per GPa.", "The integral of the spin density's size, which is 0.19 μB per atom, changes by −0.29% when squeezed and by +0.28% when stretched, so d ln m/d ln V is 0.14. The net moment doesn't change.", "A slope of under 1 eV in the volume is within the method's error, so even its sign is unsure.", "The remaining notes are on the crystal's structure and ground state.", "The crystal's relaxation began in space group P1 with 26 atoms in the primitive cell, and ended within 0.03 Å of the higher symmetry of space group Cc.", "In our tests on oxides of tetravalent or pentavalent Cr, so narrow a gap in r²SCAN with a U was typically a quarter of HSE06's. So it may be several times too narrow, though the only one that we could set against measurement was too wide."]}, "run_times": {"this_property": ["r²SCAN+U relaxation in a fixed cell, 9 runs (26 atoms, 112 k-points, spin-polarised): from 93 s (1 step) to 6.4 min (6 steps) on 16 vCPUs (AMD EPYC), summing to 40 min.", "r²SCAN+U single point with band energies, 3 runs (26 atoms, 112 k-points, bands at 53 k-points, spin-polarised): 97 s to 2.0 min each on 16 vCPUs (AMD EPYC), summing to 5.2 min.", "Together these used 12 vCPU-hours."]}}